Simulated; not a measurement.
{"molecule": "Y(EtCp)", "what": "The cross section and rate for the ionisation of (ethylcyclopentadienyl)yttrium by electrons, with its polarisability, in the gas", "formula": "C7H9Y", "ligands": {"EtCp": "ethylcyclopentadienyl"}, "about": "Each species is calculated as one molecule in vacuum, in its lowest form found. Molecules are chosen to fill series, and some have never been made.", "series": ["The ions of M(EtCp), in the gas", "The ions of YX, in the gas", "The ions of Y(EtCp)ₙ, in the gas"], "method": {"structure": "The lowest form found of the neutral, a singlet, from starts that the learned potential OrbMol-v2 proposed. It was relaxed in ωB97X-D3(BJ), in PySCF.", "cross_section": "The binary-encounter-Bethe (BEB) model of Kim and Rudd (Phys. Rev. A 50, 3954), a formula with no fitted constant, on the binding and kinetic energies of Hartree–Fock orbitals from PySCF 2.15.1. Those are in def2-TZVP. The level with the largest share (99%) of the orbital that ωB97X-D3(BJ)'s ion lacks is moved to ωB97M-V's vertical ionisation energy, as is any that lies above that, and the others keep Hartree–Fock's energies, which are often too deep. The rates depend strongly on those levels, so they're rougher than the peak. It's the total over all the ions that a collision gives, but leaves out excitation followed by autoionisation. Orbitals of like energies are listed together. Atoms beyond Ne have that basis uncontracted, and SBKJC core potentials, after Huo and Kim (Chem. Phys. Lett. 319, 576). Ionisation from those cores is left out.", "on_G₀W₀'s_levels": "The same sum, on ωB97X-D3(BJ)'s orbitals in that basis, with their binding energies from PySCF's G₀W₀ (density-fitted, by analytic continuation), and with no level moved. Each estimates a band of the photoelectron spectrum, without spin–orbit coupling, though beyond about 20 eV a real band often breaks up into satellites. Levels that DFT puts deeper than 40 eV only keep DFT's energies, and are marked so. A level's make-up is Löwdin's, in the free atoms' orbitals.", "dipole_and_polarisability": "ωB97M-V without its VV10 term, in PySCF, with all electrons in x2c-TZVPPall and diffuse functions. The polarisability is the electronic part alone, from the dipole in small static fields."}, "checks_against_measurements": ["On 1 measured peak cross section of a transition metal's compound, BEB on Hartree–Fock's levels is off by 0.30 Å² (2.0%), but that is too few to judge. BEB on G₀W₀'s levels is off by 9.7%.", "The rates, and the cross sections away from the peak, aren't checked.", "On 23 measured first photoelectron bands of transition metals' compounds (mostly closed shells), G₀W₀ is off by a mean of 0.25 eV (2.6%) and at most 0.7 eV, which passes the limit of 5% that was set beforehand. Their deeper levels aren't checked.", "On 16 measured polarisabilities (of hydrides, halides, three metallocenes and OsO4), ωB97M-V is off by a mean of 0.31 Å³ (3.6%), which passes the limit of 6% that was set beforehand, as do its trends. It had no case like this one, so this counts as unchecked."], "doubts": ["Some of these results are doubtful; see the notes after them."], "vertical_ionisation_energy_eV": {"ωB97M-V": 5.5, "PBE0-D3(BJ)": 5.26, "r²SCAN-D4": 5.04, "B2GP-PLYP-D3(BJ)": 5.42, "CCSD(T)": 5.63}, "Hartree–Fock_orbitals_[binding_eV,kinetic_eV,electrons]": [[5.0, 8.7, 2, "moved to the ionisation energy"], [9.2, 30.1, 2], [9.5, 28.4, 2], [13.3, 31.3, 2], [13.6, 35.1, 2], [14.0, 30.9, 2], [14.8, 33.5, 4], [15.2, 31.0, 2], [15.3, 34.3, 2], [16.2, 28.6, 2], [16.9, 25.8, 2], [18.9, 30.2, 2], [20.1, 32.5, 2], [20.7, 34.9, 2], [23.3, 36.0, 2], [26.3, 40.6, 4], [28.9, 36.5, 2], [32.1, 39.5, 2], [36.5, 36.2, 6], [61.8, 24.6, 2], [306.0, 435.9, 14]], "BEB_cross_section_Å²": {"8 eV": 2.74, "10 eV": 4.57, "12 eV": 6.34, "15 eV": 8.5, "20 eV": 12.4, "30 eV": 17.6, "50 eV": 21.4, "70 eV": 21.7, "100 eV": 20.5, "200 eV": 15.7, "500 eV": 9.06, "1000 eV": 5.45}, "its_peak": {"eV": 64, "Å²": 21.8}, "BEB_rate_coefficient_for_Maxwellian_electrons_m³_per_s": {"kT = 2 eV": {"value": 5.9e-15, "with_the_methods'_highest_and_lowest_ionisation_energies": [5.4e-15, 8.5e-15]}, "kT = 3 eV": {"value": 2.1e-14, "with_the_methods'_highest_and_lowest_ionisation_energies": [1.9e-14, 2.7e-14]}, "kT = 5 eV": {"value": 6.8e-14, "with_the_methods'_highest_and_lowest_ionisation_energies": [6.5e-14, 8.1e-14]}, "kT = 10 eV": {"value": 2.2e-13, "with_the_methods'_highest_and_lowest_ionisation_energies": [2.1e-13, 2.4e-13]}}, "on_G₀W₀'s_levels": {"G₀W₀_levels_[binding_eV,kinetic_eV,electrons,make-up]": [[5.4, 10.8, 2, "83% Y 5s"], [8.9, 32.0, 2, "85% C 2p"], [9.1, 30.1, 2, "88% C 2p"], [12.3, 32.3, 2, "58% C 2p, 40% H 1s"], [12.4, 36.1, 2, "71% C 2p, 26% H 1s"], [12.8, 32.3, 2, "83% C 2p"], [13.4, 34.8, 4, "74% C 2p, 24% H 1s"], [13.7, 29.9, 2, "81% C 2p"], [13.8, 35.2, 2, "70% C 2p, 27% H 1s"], [14.7, 28.8, 2, "77% C 2p"], [15.5, 26.5, 2, "62% C 2p, 31% H 1s"], [16.9, 31.6, 2, "63% C 2p, 21% H 1s"], [17.8, 32.1, 2, "53% C 2p, 25% H 1s"], [18.2, 35.4, 2, "52% C 2p, 23% C 2s"], [20.5, 36.8, 2, "38% C 2s, 31% C 2p"], [22.5, 41.4, 4, "53% C 2s, 29% C 2p"], [24.8, 37.2, 2, "59% C 2s, 20% C 2p"], [27.0, 39.8, 2, "62% C 2s, 21% C 2p"], [33.0, 36.2, 6, "97% Y 4p"], [54.7, 24.7, 2, "98% Y 4s", "DFT's"], [279.9, 435.4, 14, "99% C 1s", "DFT's"]], "BEB_cross_section_Å²": {"8 eV": 2.67, "10 eV": 4.55, "12 eV": 6.31, "15 eV": 9.13, "20 eV": 13.9, "30 eV": 19.9, "50 eV": 24.1, "70 eV": 24.4, "100 eV": 23.0, "200 eV": 17.5, "500 eV": 10.0, "1000 eV": 6.03}, "its_peak": {"eV": 62, "Å²": 24.5}, "BEB_rate_coefficient_for_Maxwellian_electrons_m³_per_s": {"kT = 2 eV": 5.9e-15, "kT = 3 eV": 2.1e-14, "kT = 5 eV": 7.2e-14, "kT = 10 eV": 2.4e-13}, "agreement": "Its first level, at 5.43 eV, is 1% below ωB97M-V's vertical ionisation energy. Its peak is 13% above that on Hartree–Fock's levels, and its rate at kT = 3 eV is 3% above theirs."}, "in_ωB97M-V": {"dipole_moment_D": 1.35, "mean_polarisability_Å³": 30.7}, "atoms_in_ωB97X-D3(BJ)_Å": "Y 0.000 0.000 0.000; C 2.159 0.848 1.170; C 2.202 1.388 -0.141; C 3.232 1.084 -1.199; C 4.446 2.016 -1.108; C 1.140 2.322 -0.247; C 0.453 2.364 0.994; C 1.084 1.452 1.870; H 2.847 0.101 1.570; H 2.770 1.172 -2.196; H 3.560 0.036 -1.100; H 4.938 1.924 -0.127; H 4.143 3.068 -1.231; H 5.187 1.779 -1.888; H 0.902 2.912 -1.133; H -0.413 2.984 1.227; H 0.790 1.243 2.900", "notes_on_the_results": {"doubts": ["The methods disagree on the spin of Y(EtCp): the triplet is lower in r²SCAN-D4, by up to 0.20 eV. The relaxed Y(EtCp) is taken as the singlet in every method."]}, "run_times": ["ωB97X-D3(BJ) relaxations of a neutral species, with its vibrations, and its single points in four functionals and with spin–orbit coupling, and its ions at that structure, its Hartree–Fock orbitals and its dipole in small fields, in PySCF (17 atoms): 1,169 s on 8 vCPUs (AMD EPYC).", "ωB97X-D3(BJ) single points of a neutral and its cation, with the neutral's Hartree–Fock orbitals and G0W0 levels, in PySCF (17 atoms): 143 s on 8 vCPUs (AMD EPYC)."]}